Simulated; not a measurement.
{"title": "A matched pair for the selective deposition of Ru: RuCpEt(CO)₂, with AcOH as the inhibitor, on TiN(100) and on Si₃N₄", "precursor": "RuCpEt(CO)₂ [dicarbonyl(cyclopentadienyl)(ethyl)ruthenium]", "inhibitor": "AcOH [acetic acid]", "co-reactant": "H₂ [hydrogen]", "series": ["Selective deposition: each precursor, after AcOH [acetic acid], on two surfaces. The first is bare TiN(100), and the second is amorphous Si₃N₄ with 4.3 NH₂ and 4.3 NH per nm²", "Selective deposition: RuCpEt(CO)₂ [dicarbonyl(cyclopentadienyl)(ethyl)ruthenium], after each inhibitor, on two surfaces. The first is bare TiN(100), and the second is amorphous Si₃N₄ with 4.3 NH₂ and 4.3 NH per nm²"], "method": "Plane-wave PAW DFT, on periodic slabs. Learned potentials quenched any glass and proposed the poses and paths, and r²SCAN+rVV10 refined the lowest, so it gives the structures, bond lengths and charges. The other functionals' energies are single points on those structures, with hybrids only where the slab has a gap. A lower pose or path may exist, and only a few sorts of first reaction were searched. On a layer those were up to three sorts at what is left of the surface, and one attack on the inhibitor.", "known_errors": "Such calculations failed our test of whether they predict a measured selectivity. A kinetic rule, which we fixed beforehand, turned their energies into a call of growth on one surface, on the other, or with no selectivity. It was right for 22 of 50 published cases (44%), where always saying “no selectivity” is right for 25. Of the 25 selective cases it got 6 and had 3 backwards, and it called 9 of the other 25 selective. Where all the functionals agreed it was right for 19 of 38. On 24 further cases it got 11, as does that same guess. This tests the slabs, the energies and that rule together, and says nothing of any one energy's accuracy. The simpler comparisons of rates that are given here weren't tested themselves, and neither they nor the methods' agreement should be read as a forecast of whether or where a film grows. Each surface is one small, ideal patch, which is taken to stay as it is. A rate is that of the most reactive site that was found, however scarce, so a face with few such sites can seem as reactive as one with many. Steps, grain boundaries, dirt, later reactions, the precursor's decomposition in the gas and the growth of nuclei are left out, so a ratio of first steps' rates isn't a film's selectivity. This method's transition states missed our check against measurements: r²SCAN+rVV10 put 18 of 19, mostly of small molecules on silicon and metals, lower against the gas than experiments do, and was off by 0.38 eV on average (76% of their mean size, or 3.7 decades in a rate at 250 °C), and rev-vdW-DF2 by 0.30 eV (59%). A second check judged r²SCAN+rVV10's mean errors by pass marks that we fixed beforehand. Its measurements are mostly of small molecules, and its desorptions mostly of weakly bound ones, near 200 K. The 55 free-energy barriers to desorption from metals were 22% off, mostly too high, which passes, but is no better than guessing one value for all (rev-vdW-DF2 was 30% off, mostly too low, and misses). Without Au and Ag r²SCAN+rVV10's error is 32%, which would miss. The 31 on bare oxides and graphite were 18% off, which passes (rev-vdW-DF2 was 29% off, and misses). The 20 prefactors of desorption were 1.5 decades off, mostly too high, which only just passes, but is no better than guessing one value for all. The 16 free-energy barriers to a first reaction on metals were 26% off, mostly too low, which misses (rev-vdW-DF2 was 26% off, mostly too low, and misses). The 14 free-energy barriers to a layer's decomposition on metals were 51% off, mostly too high, which misses, and is no better than guessing one value for all (rev-vdW-DF2 was 50% off, and misses). The worst was four times too high, in a perfect layer that left its fragments no free site, and 3 more layers gave no value. The 10 chances that a precursor reacts at a collision were 4.2 decades off, too high in 8, which misses, and is no better than guessing one value for all (rev-vdW-DF2 was 4.0 decades off, too high in 8, and misses). About half of those references are our estimates from the dose that saturates a face, whereas the calculation is for its best site. The 12 chances that H₂ or CH₄ reacts at a collision with a metal were 1.6 decades off, too high in 12, which passes (rev-vdW-DF2 was 1.0 decades off, too high in 10, and passes). The 43 full layers' densities were 27% off, which misses. On metals the outcome was right for 42 of 43 molecules that react on heating, and 18 of 27 that leave whole, which misses. Another 5 of its slowest cases hadn't ended. No rate was checked for a precursor of Mo, Ru or Hf, on a native oxide, or for any precursor on a layer. The Si₃N₄ slab isn't in its lowest form. The values here count from the slab as it was prepared, unless they say otherwise.", "definitions": "Energies are electronic ones, in eV, with no zero-point term. A binding energy, a top and a reaction energy count from the surface and the molecule apart, and are negative where they lie lower. A reaction's top is its highest saddle, or what stands in for one, and its products may lie higher still. Its barrier is that top above the whole molecule's bound state, as it's given. No barrier was searched between that state and the gas or a path's start, so the desorption barrier is taken as the binding's size. A reaction's values are those of the site where its path was followed, and its product may lie lower at another. A table of the fastest reaction's rates takes each method's own fastest at each temperature. But on a layer each reaction's way in from the gas was followed too, and gives the top where it's the harder step. A layer's loss counts from the intact layer, with any co-reactant apart. It's that of one of the better-held molecules, so a weaker one may go sooner, and the last ones later. A method that has no value for it is given r²SCAN+rVV10's in the fates. Those and the uptakes are a freshly dosed layer's, before any co-reactant. A star marks what is bound to the surface, and ·H a molecule or ligand that has taken up a hydrogen.", "rates": {"about": "Rates are by transition-state theory, from each named method's energies on r²SCAN+rVV10's structures, with a value for each temperature. The spread is the range of the methods' logarithms. rev-vdW-DF2 and optB88-vdW are close kin, so their agreement shows little. Gases are ideal, with their translation, rigid rotation, symmetry number and spin. Calculated vibrations are r²SCAN+rVV10's harmonic ones, of the whole molecule and of the surface's light atoms that it engages. A small imaginary one counts as real, and any under 50 cm⁻¹ is raised to that. Estimated vibrations come from a rule of ours, which turns a gas's rigid motions into soft vibrations and is fitted to calculated ones, so their prefactors are only typical ones. On 919 calculated states, most of them outside that fit, it misses the free energy's thermal part by 12% on average (about 13-fold in a rate at 280 °C), and by far more with bulky ligands, so it's shifted to match a like calculated state where there is one. For a bulky precursor that is bonded or reacting on an insulator's layer, that shift instead comes from fits of ours to how tightly its structure is held, made on about 4,000 calculated states. With each face left out in turn, they miss those states' thermal part by 5% on average (about threefold in a rate at 250 °C). They're less sure in the most crowded states, and at a top that is no saddle. On a conductor's layer the same fits are used, and are less sure, since they were made on insulators. They're corrected there by half of their mean miss on the clean face, for that precursor or else for others. Every site is taken to cover 0.2 nm², to match the calculated one, to ignore its neighbours and to trap each molecule that strikes it while it's empty. Desorption follows from that by detailed balance. “At once” marks a constant over kT/h, about 10¹³ s⁻¹, where this theory fails and no spread is given. A reaction's rate is how fast an unreacted site is converted for good, if that were its only reaction. A product can fall back until its by-product leaves, or until a further step uses it up, which is assumed to take a second. Only the time that a site spends unreacted is counted, so a rate can exceed that step's. A layer's group that leaves as a molecule counts as lost only once it's in the gas. An H atom that splits off an arriving molecule on a metal is assumed not to return. The rate includes the wait for a molecule, so it can't exceed the collisions, and methods that all reach that limit may still differ on the barrier. Tunnelling, other conformers and a weakly bound molecule's free gliding are left out, so the spread isn't the whole error. These are single steps on an ideal face, and not rates of growth.", "celsius": [150, 250, 350], "pressures_Pa": {"inhibitor": 100, "co-reactant": 100}}, "surfaces": {"TiN(100)": {"is": "bare TiN(100)", "work_function_eV": {"r²SCAN+rVV10": 2.79}}, "Si₃N₄": {"is": "amorphous Si₃N₄ with 4.3 NH₂ and 4.3 NH per nm²", "note": "This is one patch of 1.2 nm² of one glass, whose sites differ from each other and from other patches'. Its top has tetrahedra that share an edge, which may be unusually reactive.", "slab's_band_edges_from_the_vacuum_eV": {"r²SCAN+rVV10": {"highest_filled": -4.53, "lowest_empty": -0.76}, "HSE06-D3(BJ)": {"highest_filled": -5.15, "lowest_empty": -0.75}}}}, "precursor_on_the_clean_surfaces": {"TiN(100)": {"cell": "1.16 nm², 104 atoms before the gas, 3×3 k-points and 540 eV", "whole_molecule": {"held_by": "4 bonds between its C and the face's Ti and 2 bonds between its O and the face's Ti", "shortest_distances_Å": {"its C to the face's Ti": 2.24, "its O to the face's Ti": 2.13}, "its_most_stretched_bond": "C–O, by 7%", "bader_charge_of_the_bound_molecule_e": -1.21, "binding_energy_eV": {"r²SCAN+rVV10": -1.76, "rev-vdW-DF2": -1.28, "optB88-vdW": -1.52, "spread": "0.48 eV (27%)"}, "vibrations": "calculated", "desorption": {"log10_prefactor_per_second_at_250_C": 19.5, "log10_rate_constant_per_second": {"r²SCAN+rVV10": [-1.1, 2.9, 5.5], "rev-vdW-DF2": [4.6, 7.5, 9.4], "optB88-vdW": [5.1, 7.4]}}}, "fastest_reaction_by_r²SCAN+rVV10_at_250_C": {"equation": "RuCpEt(CO)₂ → Ru(C₅H₅)(CO)₂* + Et*", "doubts": ["Some of these results are doubtful; see the notes after them."], "sort": "scission of its Ru–Et bond", "lengths_at_its_top_Å": {"Ru–C, parting": 2.69}, "bader_charge_of_the_gas's_atoms_at_its_end_e": -1.23, "barrier_eV": {"r²SCAN+rVV10": 1.43, "rev-vdW-DF2": 1.22, "optB88-vdW": 1.23, "spread": "0.21 eV (15%)"}, "top_eV": {"r²SCAN+rVV10": -0.33, "rev-vdW-DF2": -0.06, "optB88-vdW": -0.29, "spread": "0.27 eV (82%)"}, "vibrations": "calculated", "log10_prefactor_per_second_at_250_C": 15.3, "notes_on_the_results": {"doubts": ["Its reaction energy is that of a lower form of the product, to which no way was calculated."]}}, "log10_rate_of_the_fastest_reaction_per_site_per_second": {"rev-vdW-DF2": [0.1, 0.1, -0.3], "optB88-vdW": [0.6, 2.4, 1.9]}, "other_reactions": [{"equation": "RuCpEt(CO)₂ → RuC₉H₁₀O₂*, with new covalent bonds", "doubts": ["Some of these results are doubtful; see the notes after them."], "r²SCAN+rVV10": {"top_eV": -0.88}, "notes_on_the_results": {"doubts": ["At 250 °C its product mostly falls back.", "Its saddle is very loose, or another motion's."]}}, {"equation": "RuCpEt(CO)₂ → Ru(C₅H₅)Et(CO)* + CO*", "doubts": ["Some of these results are doubtful; see the notes after them."], "notes_on_the_results": {"doubts": ["At 250 °C its product mostly falls back.", "Its reaction energy is that of a lower form of the product, to which no way was calculated."]}}, {"equation": "RuCpEt(CO)₂ → C₉H₉O₂Ru* + H*, by C–H scission, with the H going to the face's N", "notes_on_the_results": {"doubts": ["At 250 °C its product mostly falls back."]}}]}, "Si₃N₄": {"cell": "1.16 nm², 105 atoms before the gas, 1×1 k-points and 540 eV", "doubts": ["Some of these results are doubtful; see the notes after them."], "whole_molecule": {"held_by": "no bond or hydrogen bond, going by distances", "shortest_distances_Å": {"its C to the face's H": 2.48}, "bader_charge_of_the_bound_molecule_e": -0.03, "binding_energy_eV": {"r²SCAN+rVV10": -0.81, "rev-vdW-DF2": -0.7, "optB88-vdW": -0.93, "HSE06-D3(BJ)": -0.91, "ωB97M-V": -0.87, "spread": "0.23 eV (28%)"}, "vibrations": "calculated", "desorption": {"log10_prefactor_per_second_at_250_C": 17.7, "log10_rate_constant_per_second": {"r²SCAN+rVV10": [9.3, 10.9, 12.0], "rev-vdW-DF2": [10.6, 12.0, 12.9], "optB88-vdW": [7.9, 9.8, 11.0], "HSE06-D3(BJ)": [8.2, 11.2], "ωB97M-V": [8.6, 10.4, 11.5]}}}, "fastest_reaction_by_r²SCAN+rVV10_at_250_C": {"equation": "RuCpEt(CO)₂ → RuC₉H₁₀O₂*, with new covalent bonds", "doubts": ["Some of these results are doubtful; see the notes after them."], "sort": "a reaction in which the face's Si–N bond parts", "lengths_at_its_top_Å": {"Si–N, parting": 1.85, "O–Si, forming": 2.31, "C–N, forming": 1.51}, "bader_charge_of_the_gas's_atoms_at_its_end_e": -0.51, "barrier_eV": {"r²SCAN+rVV10": 1.17, "rev-vdW-DF2": 1.09, "optB88-vdW": 1.16, "HSE06-D3(BJ)": 1.18, "ωB97M-V": 1.31, "spread": "0.22 eV (19%)"}, "top_eV": {"r²SCAN+rVV10": 0.36, "rev-vdW-DF2": 0.39, "optB88-vdW": 0.23, "HSE06-D3(BJ)": 0.27, "ωB97M-V": 0.44, "spread": "0.21 eV (58%)"}, "vibrations": "calculated", "log10_prefactor_per_second_at_250_C": 11.1, "notes_on_the_results": {"doubts": ["By r²SCAN+rVV10 at 250 °C its product mostly falls back, so its rate rests on the assumed further step, and would be higher if that is quicker."]}}, "log10_rate_of_the_fastest_reaction_per_site_per_second": {"r²SCAN+rVV10": [-7.7, -7.7, -8.3], "rev-vdW-DF2": [-8.2, -9.3, -8.4], "optB88-vdW": [-6.3, -7.2, -6.3], "HSE06-D3(BJ)": [-6.7, -6.9, -7.8], "ωB97M-V": [-8.6, -8.3, -9.3], "spread": [2.4, 3.0]}, "other_reactions": [{"equation": "N–H* + RuCpEt(CO)₂ → N–RuEt(CO)₂* + CpH", "r²SCAN+rVV10": {"top_eV": 0.87, "reaction_energy_with_the_by_product_in_the_gas_eV": 1.13}}, {"equation": "N–H* + RuCpEt(CO)₂ → N–Ru(C₅H₅)(CO)₂* + C₂H₆", "r²SCAN+rVV10": {"reaction_energy_with_the_by_product_in_the_gas_eV": 0.97, "the_same_with_the_product_settled_to_a_lower_form_which_the_rates_do_not_use_eV": 0.62}}, {"equation": "RuCpEt(CO)₂ → Ru(C₅H₅)Et(CO)* + CO", "doubts": ["Its top is the highest structure on the lowest way through all that DFT's search calculated, and may be no true saddle."], "r²SCAN+rVV10": {"reaction_energy_with_the_by_product_in_the_gas_eV": 0.75}}], "notes_on_the_results": {"doubts": ["D3's coefficients for Ru switch near these structures, by a step of about 0.13 eV for each such atom, so HSE06-D3(BJ)'s values are less sure."]}}}, "inhibitor_on_the_clean_surfaces": {"TiN(100)": {"cell": "1.16 nm², 104 atoms before the gas, 3×3 k-points and 540 eV", "doubts": ["Some of these results are doubtful; see the notes after them."], "whole_molecule": {"held_by": "1 bond between its O and the face's Ti and 1 hydrogen bond between its H and the face's N", "shortest_distances_Å": {"its O to the face's Ti": 2.17, "its H to the face's N": 1.56}, "its_most_stretched_bond": "O–H, by 9%", "bader_charge_of_the_bound_molecule_e": -0.11, "binding_energy_eV": {"r²SCAN+rVV10": -1.21, "rev-vdW-DF2": -1.04, "optB88-vdW": -1.12, "spread": "0.17 eV (14%)"}, "vibrations": "calculated", "desorption": {"log10_prefactor_per_second_at_250_C": 17.2, "log10_rate_constant_per_second": {"r²SCAN+rVV10": [3.3, 5.9, 7.7], "rev-vdW-DF2": [5.2, 7.5, 9.1], "optB88-vdW": [4.4, 6.8, 8.5], "spread": [1.9, 1.6, 1.4]}}}, "fastest_reaction_by_r²SCAN+rVV10_at_250_C": {"equation": "AcOH → OAc* + H*, by O–H scission, with the H going to the face's N", "sort": "scission of its O–H bond at the face's N", "lengths_at_its_top_Å": {"O–H, parting": 1.17, "H–N, forming": 1.35}, "bader_charge_of_the_gas's_atoms_at_its_end_e": -0.4, "barrier_eV": {"r²SCAN+rVV10": 0.02, "rev-vdW-DF2": 0.03, "optB88-vdW": 0.04, "spread": "0.02 eV"}, "top_eV": {"r²SCAN+rVV10": -1.19, "rev-vdW-DF2": -1.01, "optB88-vdW": -1.08, "spread": "0.18 eV (15%)"}, "vibrations": "calculated"}, "log10_rate_of_the_fastest_reaction_per_site_per_second": {"r²SCAN+rVV10": [5.5, 5.5, 5.4], "rev-vdW-DF2": [5.5, 5.5, 5.4], "optB88-vdW": [5.5, 5.5, 5.4], "spread": [0.0, 0.0, 0.0]}, "notes_on_the_results": {"doubts": ["The program warned of the electronic state or energy of the bound molecule (density in vacuum)."]}}, "Si₃N₄": {"cell": "1.16 nm², 105 atoms before the gas, 1×1 k-points and 540 eV", "whole_molecule": {"held_by": "1 hydrogen bond between its H and the face's N and 2 hydrogen bonds between its O and the face's H", "shortest_distances_Å": {"its H to the face's N": 1.56, "its O to the face's H": 1.89}, "its_most_stretched_bond": "O–H, by 8%", "bader_charge_of_the_bound_molecule_e": -0.1, "binding_energy_eV": {"r²SCAN+rVV10": -1.02, "rev-vdW-DF2": -0.93, "optB88-vdW": -1.04, "HSE06-D3(BJ)": -1.05, "ωB97M-V": -0.95, "spread": "0.12 eV (12%)"}, "vibrations": "calculated", "desorption": {"log10_prefactor_per_second_at_250_C": 18.2, "log10_rate_constant_per_second": {"r²SCAN+rVV10": [6.9, 9.0, 10.5], "rev-vdW-DF2": [7.9, 9.9, 11.2], "optB88-vdW": [6.6, 8.9, 10.3], "HSE06-D3(BJ)": [6.5, 8.8, 10.3], "ωB97M-V": [7.8, 9.8, 11.1], "spread": [1.4, 1.1, 0.9]}}}, "fastest_reaction_by_r²SCAN+rVV10_at_250_C": {"equation": "NH₂* + AcOH → OAc* + NH₃", "doubts": ["Some of these results are doubtful; see the notes after them."], "sort": "condensation of its O–H with the face's N–H group", "lengths_at_its_top_Å": {"O–H, parting": 1.55, "H–N, forming": 1.07, "Si–O, forming": 2.17}, "barrier_eV": {"r²SCAN+rVV10": 0.77, "rev-vdW-DF2": 0.81, "optB88-vdW": 0.78, "HSE06-D3(BJ)": 0.86, "ωB97M-V": 0.78, "spread": "0.09 eV (12%)"}, "top_eV": {"r²SCAN+rVV10": -0.25, "rev-vdW-DF2": -0.13, "optB88-vdW": -0.26, "HSE06-D3(BJ)": -0.19, "ωB97M-V": -0.16, "spread": "0.13 eV (52%)"}, "reaction_energy_with_the_by_product_in_the_gas_eV": {"r²SCAN+rVV10": -0.68, "rev-vdW-DF2": -0.58, "optB88-vdW": -0.68, "HSE06-D3(BJ)": -0.63, "ωB97M-V": -0.69, "spread": "0.11 eV (16%)"}, "desorption_barrier_of_the_by_product_eV": {"r²SCAN+rVV10": 0.33, "rev-vdW-DF2": 0.28, "optB88-vdW": 0.34, "HSE06-D3(BJ)": 0.29, "ωB97M-V": 0.34, "spread": "0.06 eV (18%)"}, "vibrations": "calculated and estimated", "log10_prefactor_per_second_at_250_C": 13.3, "notes_on_the_results": {"doubts": ["Its top has no imaginary vibration among the atoms that were moved, so it's very flat, or needs more of the face to move."]}}, "log10_rate_of_the_fastest_reaction_per_site_per_second": {"r²SCAN+rVV10": [2.4, 2.0], "rev-vdW-DF2": [0.9, 0.8, 0.7], "optB88-vdW": [2.4, 2.0, 1.8], "HSE06-D3(BJ)": [1.6, 1.4, 1.2], "ωB97M-V": [1.6, 1.1, 1.0]}, "other_reactions": [{"equation": "AcOH → OAc* + H*, by O–H scission, opening one of the face's Si–N bonds", "r²SCAN+rVV10": {"top_eV": -0.55}, "notes_on_the_results": {"doubts": ["At 250 °C its product mostly falls back."]}}]}}, "inhibitor_layers": {"TiN(100)": {"form": "a layer of C₂H₃O₂ from AcOH, held by O–Ti bonds (AcOH → C₂H₃O₂* + ½ H₂)", "molecules_per_nm2": 5.6, "height_Å": 4.5, "bonds_to_the_face": {"O–Ti": {"for_each_molecule": 2.0, "mean_Å": 2.05}}, "share_of_the_face_hidden_from_above": 0.87, "widest_opening_with_one_missing_Å": 4.1, "energy_of_adding_the_first_eV": {"r²SCAN+rVV10": -2.52, "rev-vdW-DF2": -2.22, "optB88-vdW": -2.38, "spread": "0.30 eV (12%)"}, "loss_by_heat": {"equation": "C₂H₃O₂* → C₂H₃O* + O*", "doubts": ["An acid's layer on a metal may also decompose by C–H scission, which wasn't searched, and so may go far sooner than this.", "Some of these results are doubtful; see the notes after them."], "top_eV": {"r²SCAN+rVV10": 2.25, "rev-vdW-DF2": 2.33, "optB88-vdW": 2.22, "spread": "0.11 eV (5%)"}, "reaction_energy_eV": {"r²SCAN+rVV10": 1.97, "rev-vdW-DF2": 2.08, "optB88-vdW": 1.93, "spread": "0.15 eV (8%)"}, "vibrations": "calculated and estimated", "log10_rate_of_crossing_its_top_per_molecule_per_second": {"r²SCAN+rVV10": [-13.0, -7.9, -4.5], "rev-vdW-DF2": [-13.8, -8.6, -5.1], "optB88-vdW": [-12.5, -7.6, -4.2], "spread": [1.3, 1.0, 0.9]}, "notes_on_the_results": {"doubts": ["By r²SCAN+rVV10 at 250 °C its product mostly falls back, so its rate of crossing is an upper limit on its decomposing by this path.", "In C₂H₃O₂* → C₂H₃O* + O* nothing was followed to the gas. Its products lie where the path ended, which may be far above their lowest places. So the molecule may decompose nearly as fast as it crosses that top."]}}, "loss_by_H₂": {"equation": "C₂H₃O₂* + H₂ → AcOH + H*", "doubts": ["Some of these results are doubtful; see the notes after them."], "top_eV": {"r²SCAN+rVV10": 1.11, "rev-vdW-DF2": 1.13, "optB88-vdW": 1.1, "spread": "0.03 eV (3%)"}, "note": "In r²SCAN+rVV10 its top is crossed far faster than this, and the rate is set by the escape of what leaves.", "reaction_energy_with_the_by_product_adsorbed_eV": {"r²SCAN+rVV10": 1.04, "rev-vdW-DF2": 1.06, "optB88-vdW": 1.09, "spread": "0.05 eV (5%)"}, "reaction_energy_with_the_by_product_in_the_gas_eV": {"r²SCAN+rVV10": 2.88, "rev-vdW-DF2": 2.73, "optB88-vdW": 2.93, "spread": "0.20 eV (7%)"}, "vibrations": "calculated", "log10_rate_per_molecule_per_second": {"r²SCAN+rVV10": [-26.1, -19.5, -15.0], "rev-vdW-DF2": [-24.4, -18.1, -13.8], "optB88-vdW": [-26.7, -20.0, -15.4], "spread": [1.9, 1.6]}, "notes_on_the_results": {"doubts": ["Another proposed path, which might be lower, came to nothing in DFT.", "Its saddle is very loose, or another motion's."]}}}, "Si₃N₄": {"form": "a layer of C₂H₃O₂ from AcOH, held by O–Si bonds, in place of some of the face's NH₂ (AcOH + NH₂* → C₂H₃O₂* + NH₃)", "molecules_in_the_cell": 5, "molecules_per_nm2": 4.3, "height_Å": 2.9, "bonds_to_the_face": {"O–Si": {"for_each_molecule": 1.0, "mean_Å": 1.67}}, "hydrogen_bonds": {"the face's N–H to its O": {"for_each_molecule": 0.6, "mean_Å": 2.16}}, "share_of_the_face_hidden_from_above": 0.73, "widest_opening_from_above_Å": 3.4, "widest_opening_with_one_missing_Å": 3.4, "face's_protons_left_in_the_cell": {"N–H": 5}, "energy_of_adding_the_first_eV": {"r²SCAN+rVV10": -0.74, "rev-vdW-DF2": -0.68, "optB88-vdW": -0.79, "HSE06-D3(BJ)": -0.7, "ωB97M-V": -0.77, "spread": "0.11 eV (15%)"}, "loss_by_heat": {"equation": "C₂H₃O₂* + H* → AcOH", "doubts": ["Some of these results are doubtful; see the notes after them."], "top_eV": {"r²SCAN+rVV10": 2.13, "rev-vdW-DF2": 2.08, "optB88-vdW": 2.16, "HSE06-D3(BJ)": 2.16, "ωB97M-V": 2.2, "spread": "0.12 eV (6%)"}, "note": "In r²SCAN+rVV10 its top is crossed far faster than this, and the rate is set by the escape of what leaves.", "reaction_energy_with_the_by_product_adsorbed_eV": {"r²SCAN+rVV10": 1.95, "rev-vdW-DF2": 1.85, "optB88-vdW": 1.94, "HSE06-D3(BJ)": 1.97, "ωB97M-V": 2.05, "spread": "0.20 eV (10%)"}, "reaction_energy_with_the_by_product_in_the_gas_eV": {"r²SCAN+rVV10": 4.13, "rev-vdW-DF2": 3.84, "optB88-vdW": 4.05, "HSE06-D3(BJ)": 4.16, "ωB97M-V": 4.24, "spread": "0.40 eV (10%)"}, "vibrations": "calculated", "log10_rate_per_molecule_per_second": {"r²SCAN+rVV10": [-30.1, -20.9, -14.6], "rev-vdW-DF2": [-26.7, -18.1, -12.3], "optB88-vdW": [-29.2, -20.1, -14.0], "HSE06-D3(BJ)": [-30.4, -21.1, -14.9], "ωB97M-V": [-31.4, -21.9, -15.5], "spread": [4.7, 3.8, 3.2]}, "notes_on_the_results": {"doubts": ["One of its bonds parts where no saddle was located, so its saddle is that of another stage.", "Its saddle is very loose, or another motion's.", "The layer is crowded, in that its weakest molecule gains 0.3 eV less than a lone one in r²SCAN+rVV10. Any one molecule's loss can relieve that, so a fast loss may only thin the layer."]}}, "loss_by_H₂": {"equation": "C₂H₃O₂* + H₂ → AcOH + H*", "doubts": ["Some of these results are doubtful; see the notes after them."], "top_eV": {"r²SCAN+rVV10": 1.9, "rev-vdW-DF2": 1.85, "optB88-vdW": 1.92, "HSE06-D3(BJ)": 1.91, "ωB97M-V": 2.11, "spread": "0.26 eV (14%)"}, "reaction_energy_with_the_by_product_in_the_gas_eV": {"r²SCAN+rVV10": 1.1, "rev-vdW-DF2": 0.97, "optB88-vdW": 1.14, "HSE06-D3(BJ)": 0.94, "ωB97M-V": 1.13, "spread": "0.20 eV (18%)"}, "vibrations": "calculated", "log10_rate_per_molecule_per_second": {"r²SCAN+rVV10": [-20.7, -16.2, -13.2], "rev-vdW-DF2": [-20.1, -15.8, -12.8], "optB88-vdW": [-21.0, -16.5, -13.4], "HSE06-D3(BJ)": [-20.8, -16.4, -13.3], "ωB97M-V": [-23.3, -18.3, -15.0], "spread": [3.2, 2.5, 2.2]}, "notes_on_the_results": {"doubts": ["The layer is crowded, in that its weakest molecule gains 0.3 eV less than a lone one in r²SCAN+rVV10. Any one molecule's loss can relieve that, so a fast loss may only thin the layer."]}}}}, "precursor_on_a_full_layer": {"TiN(100)": {"cell": "1.78 nm², with 230 atoms in the slab and its layer, 2×2 k-points and a cutoff of 540 eV", "not_searched": ["The clean face's reaction RuCpEt(CO)₂ → C₉H₉O₂Ru* + H*, by C–H scission, with the H going to the face's N wasn't searched here.", "The clean face's reaction RuCpEt(CO)₂ → RuC₉H₁₀O₂*, with new covalent bonds wasn't searched here."], "whole_molecule": {"held_by": "no bond or hydrogen bond, going by distances", "shortest_distances_Å": {"its H to an inhibitor's H": 2.2}, "height_of_its_Ru_above_the_undisturbed_layer's_highest_heavy_atom_Å": 3.5, "bader_charge_of_the_bound_molecule_e": 0.0, "binding_energy_eV": {"r²SCAN+rVV10": -0.47, "rev-vdW-DF2": -0.36, "optB88-vdW": -0.59, "spread": "0.23 eV (49%)"}, "vibrations": "estimated", "desorption": {"log10_rate_constant_per_second": {"r²SCAN+rVV10": ["at once", "at once", "at once"], "rev-vdW-DF2": ["at once", "at once", "at once"], "optB88-vdW": [12.3, "at once", "at once"]}}}, "fastest_reaction_by_r²SCAN+rVV10_at_250_C": {"equation": "RuCpEt(CO)₂ → Ru(C₅H₅)Et(CO)* + CO*", "doubts": ["Some of these results are doubtful; see the notes after them."], "sort": "scission of its Ru–CO bond", "lengths_at_its_top_Å": {"Ru–C, parting": 3.2}, "vibrations": "estimated", "log10_prefactor_per_second_at_250_C": 12.8, "notes_on_the_results": {"doubts": ["By r²SCAN+rVV10 at 250 °C its product mostly falls back, so its rate rests on the assumed further step, and would be higher if that is quicker.", "Its saddle wasn't followed down to the reactants and the products.", "Its product is a neutral RuC₉H₁₀O₂ with no bond to the face or the layer, which could desorb. That wasn't calculated, so its rate isn't that of anything's staying, and leaves out any escape before that product falls back."]}}, "other_reactions": [{"equation": "RuCpEt(CO)₂ → Ru(C₅H₅)(CO)₂* + Et*, where the product has changes beyond this equation (1 C–O bond formed with an inhibitor's O)", "doubts": ["Some of these results are doubtful; see the notes after them."], "notes_on_the_results": {"doubts": ["At 250 °C its product mostly falls back.", "Its saddle wasn't followed down to the reactants and the products.", "Its product has a RuC₇H₅O₂ with no bond to the face or the layer. Whether that would stay wasn't calculated.", "Other bonds changed too, or an inhibitor was pushed up, and the energies include that."]}}]}, "Si₃N₄": {"cell": "1.16 nm², with 125 atoms in the slab and its layer, 1×1 k-points and a cutoff of 540 eV", "doubts": ["Some of these results are doubtful; see the notes after them."], "not_searched": ["The clean face's reaction N–H* + RuCpEt(CO)₂ → N–Ru(C₅H₅)(CO)₂* + C₂H₆ wasn't searched here."], "whole_molecule": {"held_by": "no bond or hydrogen bond, going by distances", "shortest_distances_Å": {"its H to the face's N": 2.52}, "bader_charge_of_the_bound_molecule_e": 0.01, "binding_energy_eV": {"r²SCAN+rVV10": -0.84, "rev-vdW-DF2": -0.73, "optB88-vdW": -1.03, "HSE06-D3(BJ)": -0.83, "ωB97M-V": -0.94, "spread": "0.30 eV (36%)"}, "vibrations": "estimated", "desorption": {"log10_prefactor_per_second_at_250_C": 17.9, "log10_rate_constant_per_second": {"r²SCAN+rVV10": [9.3, 10.9, 12.1], "rev-vdW-DF2": [10.6, 12.0, 13.0], "optB88-vdW": [6.9, 9.1, 10.5], "HSE06-D3(BJ)": [9.3, 11.0, 12.1], "ωB97M-V": [8.1, 11.3]}}}, "fastest_reaction_by_r²SCAN+rVV10_at_250_C": {"equation": "RuCpEt(CO)₂ → RuC₉H₁₀O₂*, with new covalent bonds", "sort": "a reaction in which the face's Si–N bond parts", "lengths_at_its_top_Å": {"Si–N, parting": 1.91, "O–Si, forming": 2.29, "C–N, forming": 1.53}, "vibrations": "calculated and estimated", "log10_prefactor_per_second_at_250_C": 10.3}, "other_reactions": [{"equation": "N–H* + RuCpEt(CO)₂ → N–RuEt(CO)₂* + CpH", "r²SCAN+rVV10": {"reaction_energy_with_the_by_product_in_the_gas_eV": 1.57}}], "notes_on_the_results": {"doubts": ["D3's coefficients for Ru switch near these structures, by a step of about 0.14 eV for each such atom, so HSE06-D3(BJ)'s values are less sure."]}}}, "precursor_on_a_layer_with_one_molecule_missing": {"TiN(100)": {"cell": "1.78 nm², with 223 atoms in the slab and its layer, 2×2 k-points and a cutoff of 540 eV", "not_searched": ["The clean face's reaction RuCpEt(CO)₂ → C₉H₉O₂Ru* + H*, by C–H scission, with the H going to the face's N wasn't searched here.", "The clean face's reaction RuCpEt(CO)₂ → RuC₉H₁₀O₂*, with new covalent bonds wasn't searched here."], "whole_molecule": {"held_by": "no bond or hydrogen bond, going by distances", "shortest_distances_Å": {"its C to the face's Ti": 3.18}, "height_of_its_Ru_above_the_undisturbed_layer's_highest_heavy_atom_Å": 1.0, "bader_charge_of_the_bound_molecule_e": -0.01, "binding_energy_eV": {"r²SCAN+rVV10": -1.24, "rev-vdW-DF2": -1.04, "optB88-vdW": -1.36, "spread": "0.32 eV (26%)"}, "vibrations": "estimated", "desorption": {"log10_prefactor_per_second_at_250_C": 17.9, "log10_rate_constant_per_second": {"r²SCAN+rVV10": [4.5, 7.1, 8.8], "rev-vdW-DF2": [6.9, 9.1, 10.5], "optB88-vdW": [3.1, 5.9, 7.8], "spread": [3.8, 3.2, 2.7]}}}, "fastest_reaction_by_r²SCAN+rVV10_at_250_C": {"equation": "RuCpEt(CO)₂ → Ru(C₅H₅)(CO)₂* + Et*", "doubts": ["Some of these results are doubtful; see the notes after them."], "sort": "scission of its Ru–Et bond", "lengths_at_its_top_Å": {"Ru–C, parting": 3.02}, "barrier_eV": {"r²SCAN+rVV10": 1.71, "rev-vdW-DF2": 1.82, "optB88-vdW": 1.74, "spread": "0.11 eV (6%)"}, "reaction_energy_eV": {"r²SCAN+rVV10": -0.46, "rev-vdW-DF2": 0.02, "optB88-vdW": -0.44, "spread": "0.48 eV (104%)"}, "vibrations": "estimated", "log10_prefactor_per_second_at_250_C": 11.8, "notes_on_the_results": {"doubts": ["By r²SCAN+rVV10 at 250 °C its product mostly falls back, so its rate rests on the assumed further step, and would be higher if that is quicker, as when its parts move apart on the metal or one of them desorbs."]}}, "log10_rate_of_the_fastest_reaction_per_site_per_second": {"r²SCAN+rVV10": [-10.8, -11.4], "rev-vdW-DF2": [-15.5, -15.4, -15.3], "optB88-vdW": [-11.2, -11.0, -11.6]}, "other_reactions": [{"equation": "RuCpEt(CO)₂ → Ru(C₅H₅)Et(CO)* + CO*", "r²SCAN+rVV10": {"reaction_energy_eV": 0.55}, "notes_on_the_results": {"doubts": ["At 250 °C its product mostly falls back."]}}]}, "Si₃N₄": {"cell": "1.16 nm², with 121 atoms in the slab and its layer, 1×1 k-points and a cutoff of 540 eV", "doubts": ["Some of these results are doubtful; see the notes after them."], "not_searched": ["The clean face's reaction N–H* + RuCpEt(CO)₂ → N–Ru(C₅H₅)(CO)₂* + C₂H₆ wasn't searched here."], "whole_molecule": {"held_by": "no bond or hydrogen bond, going by distances", "shortest_distances_Å": {"its H to an inhibitor's O": 2.33}, "height_of_its_Ru_above_the_undisturbed_layer's_highest_heavy_atom_Å": 0.8, "bader_charge_of_the_bound_molecule_e": -0.01, "binding_energy_eV": {"r²SCAN+rVV10": -0.86, "rev-vdW-DF2": -0.72, "optB88-vdW": -1.03, "HSE06-D3(BJ)": -0.86, "ωB97M-V": -0.94, "spread": "0.31 eV (36%)"}, "vibrations": "estimated", "desorption": {"log10_prefactor_per_second_at_250_C": 17.9, "log10_rate_constant_per_second": {"r²SCAN+rVV10": [9.0, 10.7, 11.9], "rev-vdW-DF2": [10.7, 12.1, 13.0], "optB88-vdW": [7.0, 9.1, 10.5], "HSE06-D3(BJ)": [9.1, 10.8, 11.9], "ωB97M-V": [8.1, 11.2]}}}, "fastest_reaction_by_r²SCAN+rVV10_at_250_C": {"equation": "RuCpEt(CO)₂ → RuC₉H₁₀O₂*, with new covalent bonds", "sort": "a reaction in which the face's Si–N bond parts", "lengths_at_its_top_Å": {"Si–N, parting": 1.91, "O–Si, forming": 2.23}, "barrier_eV": {"r²SCAN+rVV10": 1.46, "rev-vdW-DF2": 1.45, "optB88-vdW": 1.51, "HSE06-D3(BJ)": 1.4}, "reaction_energy_eV": {"r²SCAN+rVV10": -0.85, "rev-vdW-DF2": -0.59, "optB88-vdW": -0.9, "HSE06-D3(BJ)": -0.85, "ωB97M-V": -0.87, "spread": "0.31 eV (36%)"}, "vibrations": "calculated and estimated", "log10_prefactor_per_second_at_250_C": 11.1}, "log10_rate_of_the_fastest_reaction_per_site_per_second": {"r²SCAN+rVV10": [-10.9, -9.4, -9.0], "rev-vdW-DF2": [-12.4, -10.8, -11.0], "optB88-vdW": [-9.5, -8.3, -8.5], "HSE06-D3(BJ)": [-10.2, -8.9, -8.9], "ωB97M-V": [-10.5, -9.0, -8.8], "spread": [2.9, 2.5, 2.5]}, "other_reactions": [{"equation": "N–H* + RuCpEt(CO)₂ → N–RuEt(CO)₂* + CpH", "r²SCAN+rVV10": {"reaction_energy_with_the_by_product_in_the_gas_eV": 1.42}}, {"equation": "RuCpEt(CO)₂ → Ru(C₅H₅)Et(CO)* + CO", "doubts": ["Some of these results are doubtful; see the notes after them."], "r²SCAN+rVV10": {"reaction_energy_with_the_by_product_in_the_gas_eV": 1.25}, "notes_on_the_results": {"doubts": ["Its saddle wasn't followed down to the reactants and the products."]}}, {"equation": "[C₂H₃O₂]* + RuCpEt(CO)₂ → [C₂H₃O₂]Ru(C₅H₅)Et(CO)* + CO, where the inhibitor's group is in square brackets", "doubts": ["Some of these results are doubtful; see the notes after them."], "r²SCAN+rVV10": {"reaction_energy_with_the_by_product_in_the_gas_eV": 1.33}, "notes_on_the_results": {"doubts": ["Its saddle wasn't followed down to the reactants and the products."]}}], "notes_on_the_results": {"doubts": ["D3's coefficients for Ru switch near these structures, by a step of about 0.14 eV for each such atom, so HSE06-D3(BJ)'s values are less sure."]}}}, "comparison": {"about": "These are calculated steps on ideal slabs, and no forecast of whether or where a film grows, even where the methods agree. A rule that we built on such steps called 22 of 50 published cases of selective deposition rightly (44%), where always saying “no selectivity” gets 25. What follows comes from the same states as the rates above. The precursor's uptake is how often an empty site gains it for at least a second. Where the bound molecule stays that long, every collision is assumed to count, less any that a calculated saddle before that state turns back. Otherwise it's the collisions times the chance of its likeliest reaction that leaves its central atom there. It has a range where a product can fall back or carry that atom off, or where the whole molecule, if it ignored its neighbours, would fill most sites but leaves within a second, as the further step that uses that state up takes a second or no time. Where r²SCAN+rVV10 has a by-product leave within that second, its calculated exit is the further step, and gives no range. By our own criterion the inhibitor stays where a lone molecule takes the layer's form within 100 s at 100 Pa, and then can't return to the gas within a second. A form that loses an H to a metal, or an acidic one to a bare metallic nitride's N or a metal's adsorbed O (whose hop to the metal is assumed), stays instead unless it's over 0.2 eV uphill in free energy, with that H adsorbed or gone as H₂ at 0.1 Pa, and always where we lack the H's energy. The layer is then taken to be complete, unless heat removes one of its molecules, or takes one over the top of a scission on a metal (other than a β hydrogen's), within a second, which may only thin it, and the precursor then has no rate. Nor has it where a form that wouldn't last crosses such a top, or loses one of two fragments other than H, sooner than it returns to the gas. Otherwise, where no form stays the surface is taken to be clean, though a few molecules may still break there, and where only another form does, whose layer wasn't calculated, the precursor has no rate. A layer is full by our own cut-off on what a further molecule gains, and a missing molecule's site is as it was before the inhibitor came. Further bonds, cross-links and reactions of a molecule's leftover ligands are left out, and only a few sorts of loss were searched. A form that has given off a by-product is assumed not to return, though on a hydroxylated oxide it might, by taking a neighbouring OH's proton.", "the_inhibitor's_fate": {"TiN(100)": {"note": "These leave out a possible way of decomposing, which wasn't searched.", "r²SCAN+rVV10": ["stays", "stays", "stays"], "rev-vdW-DF2": ["stays", "stays", "stays"], "optB88-vdW": ["stays", "stays", "stays"]}, "Si₃N₄": {"r²SCAN+rVV10": ["stays", "stays", "stays"], "rev-vdW-DF2": ["stays", "stays", "stays"], "optB88-vdW": ["stays", "stays", "stays"], "HSE06-D3(BJ)": ["stays", "stays", "stays"], "ωB97M-V": ["stays", "stays", "stays"]}}, "log10_of_the_precursor's_uptake_on_TiN(100)_over_that_on_Si₃N₄": {"without the inhibitor": {"r²SCAN+rVV10": [11.9, "10.4 to 11.8", "8.4 to 12.1"], "rev-vdW-DF2": ["8.5 to 10.5", "7.1 to 10.6", "6.0 to 8.1"], "optB88-vdW": ["9.4 to 10.5", "7.9 to 9.7", "6.9 to 8.2"], "spread": [3.4, 3.3, 4.0]}}, "at_250_C": {"the inhibitor": "By r²SCAN+rVV10, on TiN(100) the inhibitor stays, and on Si₃N₄ it stays. On TiN(100) the layer's form lasts only if the H that it loses is carried off. On TiN(100) the layer may decompose far sooner than calculated, by a scission that wasn't searched.", "without the inhibitor": "By r²SCAN+rVV10, on TiN(100) the precursor is taken up by reacting (RuCpEt(CO)₂ → Ru(C₅H₅)(CO)₂* + Et*), at about 10^3 s⁻¹, or at about 10^4 s⁻¹ if the whole molecule, which fills most sites but leaves within a second, is used up at once. On TiN(100) that uptake is an empty site's, but most sites hold the whole molecule, and so react at about 10^1 s⁻¹. On Si₃N₄ the precursor is taken up by reacting (RuCpEt(CO)₂ → RuC₉H₁₀O₂*, with new covalent bonds), at about 10^-8 s⁻¹. Its calculated uptake is at least tenfold faster on TiN(100) by all 3 methods."}}}